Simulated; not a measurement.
{"formula": "Li3NiFe3O8", "space_group": "R-3m", "property": "band gap", "method": {"name": "HSE06, without phonons or spin–orbit coupling", "program": "dft", "known_error": "In our tests on 44 magnetic insulators of 3d metals, HSE06 missed the measured gap, mostly an edge of absorption, by 0.7 eV on average, and was usually too wide."}, "notes": ["Whether the gap is direct is judged in the zone of the magnetic cell, which is twice as large as the crystal's primitive cell and folds its bands.", "If this gap lies between the filled and the empty d levels of Ni, HSE06 may overstate it, since in pyrite it sets such levels over 1 eV farther apart than GW does (Zhang and Jiang, 2021, Front. Chem. 9, 747972).", "The remaining notes are on the crystal's structure and ground state.", "r²SCAN+U can choose the wrong magnetic order, or give one to a crystal that really has none."], "values": {"band_gap_eV": 2.19, "gap_type": "indirect", "least_direct_gap_eV": 2.35, "sizes_of_the_largest_moments_within_atomic_spheres_μB": {"Fe": 4.03, "O": 0.33}}, "structure": {"cell": {"a": 5.851, "c": 14.414}, "sites": [["Li", "9d", 0.5, 0, 0.5], ["Ni", "3a", 0, 0, 0], ["Fe", "9e", 0.5, 0, 0], ["O", "6c", 0, 0, 0.2569], ["O", "18h", 0.1548, 0.8452, 0.0724]], "relaxed_in": "r²SCAN+U (U = 2.4 eV on Ni and 2.5 eV on Fe)", "starting_structure": "a calculated one from the Materials Project"}, "ground_state": {"method": "r²SCAN+U", "program": "dft", "energy_above_hull_meV_per_atom": 44, "band_gap_eV": 1.03, "magnetic_order": "antiferromagnetic"}, "run_times": {"this_property": ["HSE06 single point with band energies (30 atoms, 36 k-points, bands at 2 k-points, spin-polarised): 95 s on 16 vCPUs (Intel Xeon)."]}}